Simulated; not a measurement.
{"formula": "Ca10Al6Ge9", "space_group": "R-3m", "property": "surface energy and band edges", "of": {"face": "(1 1 -2 0)", "termination": "Ca, with Ge at 0.09 Å beneath it as cut"}, "method": {"name": "r²SCAN on a slab, with HSE06 for the band edges that are marked so", "program": "dft", "known_error": "In our tests on ten faces, ionisation energies were on average 0.4 eV off in HSE06 and 0.8 in r²SCAN, and up to 1.1 and 1.7 too low (MgO), and seven faces' affinities 0.3 and 0.4 eV off on average, and up to 0.9 and 1.2; the surface energy is untested."}, "notes": ["The slab is bare and stoichiometric. A learned potential (PET-OMat) chose its cut and starting positions, from which r²SCAN relaxed it, with its middle held. A reconstruction may have been missed."], "caution": "The crystal's structure or ground state is in some doubt; see the notes after the results.", "values": {"surface_energy_J_per_m2": 0.86, "ionisation_energy_eV": 3.47, "electron_affinity_eV": 3.31, "ionisation_energy_hse06_eV": 3.5, "electron_affinity_hse06_eV": 3.26, "gap_at_face_eV": 0.16, "tensile_surface_stress_averaged_over_directions_N_per_m": 0.3, "outer_atoms_move_out_from_slab_middle_A": {"Ca": -0.44}}, "structure": {"cell": {"a": 13.879, "c": 21.024}, "sites": [["Ca", "3a", 0, 0, 0], ["Ca", "3b", 0, 0, 0.5], ["Ca", "18f", 0.2917, 0, 0], ["Ca", "18g", 0.2916, 0, 0.5], ["Ca", "18h", 0.098, 0.902, 0.2464], ["Al", "18h", 0.0705, 0.9295, 0.6445], ["Al", "18h", 0.096, 0.904, 0.8733], ["Ge", "18h", 0.1065, 0.8935, 0.0978], ["Ge", "18h", 0.1082, 0.8918, 0.4038], ["Ge", "18h", 0.1344, 0.8656, 0.7558]], "relaxed_in": "r²SCAN", "starting_structure": "a calculated one from the Materials Project", "slab": {"atoms": 150, "thickness_A": 20.8, "surface_cell": {"a": 10.65, "b": 16.15, "gamma": 78.6}}}, "ground_state": {"method": "r²SCAN", "program": "dft", "energy_above_hull_meV_per_atom": 0, "magnetic_order": "none"}, "notes_on_the_results": {"notes": ["The cut breaks 14.2 Ca–Ge (3.00 to 3.41 Å) and 2.4 Al–Ge (2.60 Å) bonds per nm², besides 5.9 Ca–Al (3.46 to 3.55 Å), 5.9 Ca–Ca (3.40 to 4.05 Å) and 2.4 Ca–Ge (3.54 Å) contacts, for the two new faces together.", "The remaining notes are on the crystal's structure and ground state.", "In r²SCAN, a gap as narrow as this crystal's is often half the real one, or less."]}, "run_times": {"this_property": ["The learned potential PET-OMat, first guess at the structure, which DFT may not use (50 atoms): 8 s on 4 vCPUs (Intel Xeon).", "The learned potential PET-OMat, screening and relaxations of candidate slabs, 4 runs: from 94 s (at most 128 atoms, 1 face) to 4.2 min (at most 200 atoms, 7 faces) on 16 vCPUs, summing to 13 min.", "r²SCAN relaxation in a fixed cell, 6 runs (cell with vacuum): from 1.9 min (100 atoms, 6 k-points, 6 steps) to 7.7 min (100 atoms, 6 k-points, 8 steps) on 16 vCPUs, summing to 28 min.", "r²SCAN relaxation in a fixed cell (200 atoms, 8 k-points, cell with vacuum, 7 steps): 13 min on 32 vCPUs (Intel Xeon).", "r²SCAN single point, 17 runs: from 16 s (50 atoms, 36 k-points) to 7.3 min (100 atoms, 18 k-points, cell with vacuum) on 16 vCPUs, summing to 33 min.", "r²SCAN single point, 2 runs (200 atoms, 18 k-points, cell with vacuum): 10 to 16 min each on 32 vCPUs (Intel Xeon).", "r²SCAN single point with band energies, 3 runs: from 27 s (50 atoms, 3×3×3 k-mesh, bands at 1 k-point) to 5.0 min (150 atoms, 9 k-points, bands at 12 k-points, cell with vacuum) on 16 vCPUs, summing to 9.5 min.", "HSE06 single point with band energies (50 atoms, 9 k-points, bands at 2 k-points): 1.7 min on 32 vCPUs (Intel Xeon).", "HSE06 single point with band energies, 2 runs (50 atoms, 9 k-points, bands at 3 k-points): 56 to 75 s each on 32 vCPUs (AMD EPYC).", "HSE06 single point, 3 runs (100 atoms, cell with vacuum): from 3.0 min to 6.4 min (both of those: 2 k-points) on 16 vCPUs, summing to 14 min.", "Together these used 49 vCPU-hours.", "These runs were for 4 cuts of its faces together."]}}